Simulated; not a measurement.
{"formula": "C20H18N4O12S2", "space_group": "P-1", "property": "Bader charges", "method": {"name": "r²SCAN+rVV10, with Bader's analysis of the density", "program": "our DFT code", "known_error": "In our tests on over 100 crystals, our DFT code's and VASP's mean charges of an element differed by 0.01 e in the median, and by about 0.3 e at most, in perchlorates, where our DFT code's match a calculation with all the electrons."}, "notes": ["Sites are numbered by element in the order of the structure's list, and are given only where an element's atoms differ by 0.05 e or more.", "A Bader charge is not an oxidation state: in a salt it's usually smaller, and in an alloy it also counts how the atoms share the space.", "Our own script averages the atoms' charges, and gives any maximum of the density on a bond between two like atoms of a non-metal or metalloid to those atoms.", "The remaining notes are on the crystal's structure and ground state.", "In a crystal of molecules, the gap in r²SCAN+rVV10 was typically 35 to 45% narrower than by G₀W₀ in our tests."], "structure": {"cell": {"a": 5.204, "b": 8.257, "c": 12.538, "alpha": 87.94, "beta": 90.51, "gamma": 87.08}, "sites": [["C", "2i", 0.0169, 0.4192, 0.0223], ["C", "2i", 0.0292, 0.8042, 0.8795], ["C", "2i", 0.1826, 0.1725, 0.0584], ["C", "2i", 0.2419, 0.1294, 0.5817], ["C", "2i", 0.3329, 0.6706, 0.6199], ["C", "2i", 0.3306, 0.6795, 0.4216], ["C", "2i", 0.3531, 0.1737, 0.6758], ["C", "2i", 0.3449, 0.179, 0.4837], ["C", "2i", 0.4399, 0.7239, 0.5179], ["C", "2i", 0.4318, 0.7309, 0.3257], ["H", "2i", 0.084, 0.528, 0.6808], ["H", "2i", 0.076, 0.0554, 0.5826], ["H", "2i", 0.1137, 0.8815, 0.8202], ["H", "2i", 0.165, 0.6059, 0.4242], ["H", "2i", 0.2813, 0.5951, 0.865], ["H", "2i", 0.3113, 0.0672, 0.0529], ["H", "2i", 0.2717, 0.1359, 0.7514], ["H", "2i", 0.3456, 0.3358, 0.9408], ["H", "2i", 0.3397, 0.175, 0.3343], ["O", "2i", 0.0598, 0.5935, 0.2302], ["O", "2i", 0.1457, 0.5702, 0.6112], ["O", "2i", 0.2354, 0.132, 0.3938], ["O", "2i", 0.231, 0.8348, 0.1445], ["O", "2i", 0.4128, 0.7156, 0.7067], ["O", "2i", 0.4785, 0.5793, 0.147], ["N", "2i", 0.1299, 0.6511, 0.9037], ["N", "2i", 0.2071, 0.3119, -0.0012], ["S", "2i", 0.2874, 0.6825, 0.2041]], "relaxed_in": "r²SCAN+rVV10", "starting_structure": "a measured one from the Crystallography Open Database"}, "values": {"mean_charges_e": {"C": 0.41, "H": 0.34, "O": -1.32, "N": -1.33, "S": 3.39}, "charges_of_unlike_sites_e": {"C1": 1.16, "C2": 0.45, "C3": 0.47, "C4": 0.0, "C5": 1.63, "C6": 0.0, "C7": 0.0, "C8": 0.6, "C9": 0.01, "C10": -0.18, "H1": 0.66, "H2": 0.11, "H3": 0.16, "H4": 0.12, "H5": 0.56, "H6": 0.17, "H7": 0.07, "H8": 0.57, "H9": 0.64, "O1": -1.42, "O2": -1.23, "O3": -1.21, "O4": -1.41, "O5": -1.25, "O6": -1.41}, "mean_basin_volumes_Å3": {"C": 9.4, "H": 4.2, "O": 16.9, "N": 13.5, "S": 5.1}}, "ground_state": {"method": "r²SCAN+rVV10", "program": "our DFT code", "energy_above_hull_meV_per_atom": 194, "magnetic_order": "none"}, "notes_on_the_results": {"notes": ["The remaining notes are on the crystal's structure and ground state.", "Its volume ends 6% smaller than in the measured structure from which it began. The calculation leaves out thermal and zero-point expansion."]}, "run_times": {"this_property": ["Our DFT code, r²SCAN+rVV10 single point with Bader charges (56 atoms, 80 k-points): 29 s on 16 vCPUs (AMD EPYC)."]}}